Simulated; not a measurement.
{"series": "Core levels of the products of the adsorption of C4F6 on amorphous SiO₂", "what_changes": "how the surface is ended", "about": "These values are gathered from the members' own records, and the series may have further members that aren't given here. A pair of members is compared in the methods that have both. The methods disagree on it if two put it in opposite orders, each by more than any stated margin, and it's otherwise too close to tell if one is within that margin. Signs are counted likewise. A percentage is null where the mean size is within the margin. Agreement between methods doesn't show that they're right.", "quantities": [{"quantity": "F 1s binding energy from the clean face's vacuum level, in eV", "methods_and_checks": ["Plane-wave PAW DFT in VASP 6.6.1, as the difference of total energies with and without a core hole, corrected on a surface for the hole's periodic images. Each functional takes the same structure, which r²SCAN+rVV10 in our DFT code relaxed, mostly from a learned potential's proposal. Each element's binding energies are tied to one measured line, so the functionals' agreement on their size shows little, and it's their changes between members that test them. The runs have a frozen core, and on our test molecules r²SCAN's 2p shifts of Al, Si, P and S were on average 6 to 7% larger than all-electron PySCF's, by up to 0.6 eV, and some metals' were off by as large a share or more. A small shift whose initial- and final-state parts nearly cancel can be off by a larger one. A member with unlike atoms of an element gives the sort that its note names. Unless the quantity names an element, that atom can be of another element from one member to the next, as the one that binds comes first. Outside metals each face has its own zero, its vacuum level, so a change of binding energy between faces includes that of their potentials, and spectra wouldn't show it as it stands. Members can differ in their site and coverage, and their own records have the known errors."], "members": [{"member": "amorphous SiO₂ with 4.1 Si–CH₃ per nm²", "note": "1s of F, bonded to Si of the surface; its sort is unchecked against measurements", "r²SCAN": 692.35, "HSE06": 692.31, "PBEsol": 692.27}, {"member": "dried amorphous SiO₂, with strained, exposed Si and 1.4 free OH per nm²", "note": "1s of F in C4F6, bonded to C; the mean of 4 at 693.16 and 2 at 694.19 in r²SCAN; its sort is unchecked against measurements", "r²SCAN": 693.5, "HSE06": 693.53, "PBEsol": 693.44}], "agreement": {"margin": 0.1, "all methods": {"on_each_member's_sign": {"agree": 2, "disagree": 0}, "on_each_pair's_order": {"agree": 1, "disagree": 0}}, "HSE06 against r²SCAN": {"on_each_member's_sign": {"agree": 2, "disagree": 0}, "on_each_pair's_order": {"agree": 1, "disagree": 0}, "mean_difference": -0.005, "mean_absolute_difference_as_percent_of_the_mean_size": 0.0, "mean_absolute_difference_in_changes_between_members_as_percent_of_their_mean_size": 6.1}, "PBEsol against r²SCAN": {"on_each_member's_sign": {"agree": 2, "disagree": 0}, "on_each_pair's_order": {"agree": 1, "disagree": 0}, "mean_difference": -0.07, "mean_absolute_difference_as_percent_of_the_mean_size": 0.0, "mean_absolute_difference_in_changes_between_members_as_percent_of_their_mean_size": 1.7}}}, {"quantity": "shift from free C4F6's F bonded to C, in eV", "methods_and_checks": ["Plane-wave PAW DFT in VASP 6.6.1, as the difference of total energies with and without a core hole, corrected on a surface for the hole's periodic images. Each functional takes the same structure, which r²SCAN+rVV10 in our DFT code relaxed, mostly from a learned potential's proposal. Each element's binding energies are tied to one measured line, so the functionals' agreement on their size shows little, and it's their changes between members that test them. The runs have a frozen core, and on our test molecules r²SCAN's 2p shifts of Al, Si, P and S were on average 6 to 7% larger than all-electron PySCF's, by up to 0.6 eV, and some metals' were off by as large a share or more. A small shift whose initial- and final-state parts nearly cancel can be off by a larger one. A member with unlike atoms of an element gives the sort that its note names. Unless the quantity names an element, that atom can be of another element from one member to the next, as the one that binds comes first. Outside metals each face has its own zero, its vacuum level, so a change of binding energy between faces includes that of their potentials, and spectra wouldn't show it as it stands. Members can differ in their site and coverage, and their own records have the known errors."], "members": [{"member": "amorphous SiO₂ with 4.1 Si–CH₃ per nm²", "note": "1s of F, bonded to Si of the surface; counted from free C4F6's F bonded to C (the mean of 4 such atoms, at 694.78 eV in r²SCAN); its sort is unchecked against measurements", "r²SCAN": -2.43, "HSE06": -2.52, "PBEsol": -2.49}, {"member": "dried amorphous SiO₂, with strained, exposed Si and 1.4 free OH per nm²", "note": "1s of F in C4F6, bonded to C; the mean of 4 at -1.09 and 2 at -0.59 in r²SCAN; counted from free C4F6's F bonded to C (the weighted mean of 6 such atoms, at 694.24 eV in r²SCAN, which lie from 693.71 to 694.79) and free C4F6's F bonded to C (the mean of 4 such atoms, at 694.78 eV in r²SCAN); its sort is unchecked against measurements", "r²SCAN": -0.92, "HSE06": -0.95, "PBEsol": -0.96}], "agreement": {"margin": 0.1, "all methods": {"on_each_member's_sign": {"agree": 2, "disagree": 0}, "on_each_pair's_order": {"agree": 1, "disagree": 0}}, "HSE06 against r²SCAN": {"on_each_member's_sign": {"agree": 2, "disagree": 0}, "on_each_pair's_order": {"agree": 1, "disagree": 0}, "mean_difference": -0.06, "mean_absolute_difference_as_percent_of_the_mean_size": 3.6, "mean_absolute_difference_in_changes_between_members_as_percent_of_their_mean_size": 4.0}, "PBEsol against r²SCAN": {"on_each_member's_sign": {"agree": 2, "disagree": 0}, "on_each_pair's_order": {"agree": 1, "disagree": 0}, "mean_difference": -0.05, "mean_absolute_difference_as_percent_of_the_mean_size": 3.0, "mean_absolute_difference_in_changes_between_members_as_percent_of_their_mean_size": 1.3}}}, {"quantity": "C 1s binding energy from the clean face's vacuum level, in eV", "methods_and_checks": ["Plane-wave PAW DFT in VASP 6.6.1, as the difference of total energies with and without a core hole, corrected on a surface for the hole's periodic images. Each functional takes the same structure, which r²SCAN+rVV10 in our DFT code relaxed, mostly from a learned potential's proposal. Each element's binding energies are tied to one measured line, so the functionals' agreement on their size shows little, and it's their changes between members that test them. The runs have a frozen core, and on our test molecules r²SCAN's 2p shifts of Al, Si, P and S were on average 6 to 7% larger than all-electron PySCF's, by up to 0.6 eV, and some metals' were off by as large a share or more. A small shift whose initial- and final-state parts nearly cancel can be off by a larger one. A member with unlike atoms of an element gives the sort that its note names. Unless the quantity names an element, that atom can be of another element from one member to the next, as the one that binds comes first. Outside metals each face has its own zero, its vacuum level, so a change of binding energy between faces includes that of their potentials, and spectra wouldn't show it as it stands. Members can differ in their site and coverage, and their own records have the known errors."], "members": [{"member": "amorphous SiO₂ with 4.1 Si–CH₃ per nm²", "note": "1s of C in C4F5, bonded to 2 F and C, and to C of the surface; its sort is unchecked against measurements", "r²SCAN": 295.7, "HSE06": 295.92, "PBEsol": 295.56}, {"member": "dried amorphous SiO₂, with strained, exposed Si and 1.4 free OH per nm²", "note": "1s of C in C4F6, bonded to 2 F and C, and to O of the surface; its sort is unchecked against measurements", "r²SCAN": 297.29, "HSE06": 297.57, "PBEsol": 297.08}], "agreement": {"margin": 0.1, "all methods": {"on_each_member's_sign": {"agree": 2, "disagree": 0}, "on_each_pair's_order": {"agree": 1, "disagree": 0}}, "HSE06 against r²SCAN": {"on_each_member's_sign": {"agree": 2, "disagree": 0}, "on_each_pair's_order": {"agree": 1, "disagree": 0}, "mean_difference": 0.25, "mean_absolute_difference_as_percent_of_the_mean_size": 0.1, "mean_absolute_difference_in_changes_between_members_as_percent_of_their_mean_size": 3.8}, "PBEsol against r²SCAN": {"on_each_member's_sign": {"agree": 2, "disagree": 0}, "on_each_pair's_order": {"agree": 1, "disagree": 0}, "mean_difference": -0.175, "mean_absolute_difference_as_percent_of_the_mean_size": 0.1, "mean_absolute_difference_in_changes_between_members_as_percent_of_their_mean_size": 4.4}}}, {"quantity": "shift from free C4F6's C bonded to 2 F and C, in eV", "methods_and_checks": ["Plane-wave PAW DFT in VASP 6.6.1, as the difference of total energies with and without a core hole, corrected on a surface for the hole's periodic images. Each functional takes the same structure, which r²SCAN+rVV10 in our DFT code relaxed, mostly from a learned potential's proposal. Each element's binding energies are tied to one measured line, so the functionals' agreement on their size shows little, and it's their changes between members that test them. The runs have a frozen core, and on our test molecules r²SCAN's 2p shifts of Al, Si, P and S were on average 6 to 7% larger than all-electron PySCF's, by up to 0.6 eV, and some metals' were off by as large a share or more. A small shift whose initial- and final-state parts nearly cancel can be off by a larger one. A member with unlike atoms of an element gives the sort that its note names. Unless the quantity names an element, that atom can be of another element from one member to the next, as the one that binds comes first. Outside metals each face has its own zero, its vacuum level, so a change of binding energy between faces includes that of their potentials, and spectra wouldn't show it as it stands. Members can differ in their site and coverage, and their own records have the known errors."], "members": [{"member": "amorphous SiO₂ with 4.1 Si–CH₃ per nm²", "note": "1s of C in C4F5, bonded to 2 F and C, and to C of the surface; counted from free C4F6's C bonded to 2 F and C; its sort is unchecked against measurements", "r²SCAN": -0.39, "HSE06": -0.34, "PBEsol": -0.4}, {"member": "dried amorphous SiO₂, with strained, exposed Si and 1.4 free OH per nm²", "note": "1s of C in C4F6, bonded to 2 F and C, and to O of the surface; counted from free C4F6's C bonded to 2 F and C; its sort is unchecked against measurements", "r²SCAN": 1.2, "HSE06": 1.3, "PBEsol": 1.12}], "agreement": {"margin": 0.1, "all methods": {"on_each_member's_sign": {"agree": 2, "disagree": 0}, "on_each_pair's_order": {"agree": 1, "disagree": 0}}, "HSE06 against r²SCAN": {"on_each_member's_sign": {"agree": 2, "disagree": 0}, "on_each_pair's_order": {"agree": 1, "disagree": 0}, "mean_difference": 0.075, "mean_absolute_difference_as_percent_of_the_mean_size": 9.4, "mean_absolute_difference_in_changes_between_members_as_percent_of_their_mean_size": 3.1}, "PBEsol against r²SCAN": {"on_each_member's_sign": {"agree": 2, "disagree": 0}, "on_each_pair's_order": {"agree": 1, "disagree": 0}, "mean_difference": -0.045, "mean_absolute_difference_as_percent_of_the_mean_size": 5.7, "mean_absolute_difference_in_changes_between_members_as_percent_of_their_mean_size": 4.4}}}, {"quantity": "shift from free C4F6's C bonded to 2 C and F, in eV", "methods_and_checks": ["Plane-wave PAW DFT in VASP 6.6.1, as the difference of total energies with and without a core hole, corrected on a surface for the hole's periodic images. Each functional takes the same structure, which r²SCAN+rVV10 in our DFT code relaxed, mostly from a learned potential's proposal. Each element's binding energies are tied to one measured line, so the functionals' agreement on their size shows little, and it's their changes between members that test them. The runs have a frozen core, and on our test molecules r²SCAN's 2p shifts of Al, Si, P and S were on average 6 to 7% larger than all-electron PySCF's, by up to 0.6 eV, and some metals' were off by as large a share or more. A small shift whose initial- and final-state parts nearly cancel can be off by a larger one. A member with unlike atoms of an element gives the sort that its note names. Unless the quantity names an element, that atom can be of another element from one member to the next, as the one that binds comes first. Outside metals each face has its own zero, its vacuum level, so a change of binding energy between faces includes that of their potentials, and spectra wouldn't show it as it stands. Members can differ in their site and coverage, and their own records have the known errors."], "members": [{"member": "amorphous SiO₂ with 4.1 Si–CH₃ per nm²", "note": "1s of C in C4F5, bonded to F and 2 C; counted from free C4F6's C bonded to 2 C and F; its sort is unchecked against measurements", "r²SCAN": -0.47, "HSE06": -0.48, "PBEsol": -0.52}, {"member": "dried amorphous SiO₂, with strained, exposed Si and 1.4 free OH per nm²", "note": "1s of C in C4F6, bonded to F and 2 C, and to Si of the surface; counted from free C4F6's C bonded to 2 C and F; its sort is unchecked against measurements", "r²SCAN": -0.85, "HSE06": -0.8, "PBEsol": -0.8}], "agreement": {"margin": 0.1, "all methods": {"on_each_member's_sign": {"agree": 2, "disagree": 0}, "on_each_pair's_order": {"agree": 1, "disagree": 0}}, "HSE06 against r²SCAN": {"on_each_member's_sign": {"agree": 2, "disagree": 0}, "on_each_pair's_order": {"agree": 1, "disagree": 0}, "mean_difference": 0.02, "mean_absolute_difference_as_percent_of_the_mean_size": 4.5, "mean_absolute_difference_in_changes_between_members_as_percent_of_their_mean_size": 15.8}, "PBEsol against r²SCAN": {"on_each_member's_sign": {"agree": 2, "disagree": 0}, "on_each_pair's_order": {"agree": 1, "disagree": 0}, "mean_difference": 0.0, "mean_absolute_difference_as_percent_of_the_mean_size": 7.6, "mean_absolute_difference_in_changes_between_members_as_percent_of_their_mean_size": 26.3}}}, {"quantity": "shift from the substrate's own line, of a surface atom that the species has changed, in eV", "methods_and_checks": ["Plane-wave PAW DFT in VASP 6.6.1, as the difference of total energies with and without a core hole, corrected on a surface for the hole's periodic images. Each functional takes the same structure, which r²SCAN+rVV10 in our DFT code relaxed, mostly from a learned potential's proposal. Each element's binding energies are tied to one measured line, so the functionals' agreement on their size shows little, and it's their changes between members that test them. The runs have a frozen core, and on our test molecules r²SCAN's 2p shifts of Al, Si, P and S were on average 6 to 7% larger than all-electron PySCF's, by up to 0.6 eV, and some metals' were off by as large a share or more. A small shift whose initial- and final-state parts nearly cancel can be off by a larger one. A member with unlike atoms of an element gives the sort that its note names. Unless the quantity names an element, that atom can be of another element from one member to the next, as the one that binds comes first. Outside metals each face has its own zero, its vacuum level, so a change of binding energy between faces includes that of their potentials, and spectra wouldn't show it as it stands. Members can differ in their site and coverage, and their own records have the known errors."], "members": [{"member": "amorphous SiO₂ with 4.1 Si–CH₃ per nm²", "note": "2p3/2 of surface Si bonded to 3 O, and to F of the species; its sort is unchecked against measurements", "r²SCAN": 0.62, "HSE06": 0.65, "PBEsol": 0.61}, {"member": "dried amorphous SiO₂, with strained, exposed Si and 1.4 free OH per nm²", "note": "1s of surface O bonded to Si, and to C of the species; its sort is unchecked against measurements", "r²SCAN": 0.96, "HSE06": 0.99, "PBEsol": 0.92}], "agreement": {"margin": 0.1, "all methods": {"on_each_member's_sign": {"agree": 2, "disagree": 0}, "on_each_pair's_order": {"agree": 1, "disagree": 0}}, "HSE06 against r²SCAN": {"on_each_member's_sign": {"agree": 2, "disagree": 0}, "on_each_pair's_order": {"agree": 1, "disagree": 0}, "mean_difference": 0.03, "mean_absolute_difference_as_percent_of_the_mean_size": 3.8, "mean_absolute_difference_in_changes_between_members_as_percent_of_their_mean_size": 0.0}, "PBEsol against r²SCAN": {"on_each_member's_sign": {"agree": 2, "disagree": 0}, "on_each_pair's_order": {"agree": 1, "disagree": 0}, "mean_difference": -0.025, "mean_absolute_difference_as_percent_of_the_mean_size": 3.2, "mean_absolute_difference_in_changes_between_members_as_percent_of_their_mean_size": 8.8}}}]}